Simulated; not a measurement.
{"series": "The step along [1-11] on Ta(110)", "what_changes": "the terraces' width", "about": "These values are gathered from the members' own records, and the series may have further members that aren't given here. A pair of members is compared in the methods that have both. The methods disagree on it if two put it in opposite orders, each by more than any stated margin, and it's otherwise too close to tell if one is within that margin. Signs are counted likewise. A percentage is null where the mean size is within the margin. Agreement between methods doesn't show that they're right.", "quantities": [{"quantity": "the step's energy, in meV/Å", "methods_and_checks": ["Single points in VASP on PBEsol's structures, each stretched to the method's own bulk lattice, at 0 K and with no reconstruction. The slabs are about 18 Å thick, with 0.3 eV of smearing. The method missed our check against 13 measured step energies: r²SCAN+rVV10 was within 20% on Cu, Ag, Pt and Pb, but far off on TiN(111) and Nb(110). Its dipoles were 28% and 76% under two measured ones."], "members": [{"member": "6.7 Å, on (3 2 -1)", "note": "In r²SCAN+rVV10, spin lowers the thinner slab by 8 meV for each period of step, so that method's values, which are without spin, aren't of its lowest state. The other methods weren't tried with spin.", "r²SCAN+rVV10": 197.6, "PBEsol": 188.4, "RPBE": 163.2, "LDA": 190.8}, {"member": "9.4 Å, on (4 3 -1)", "note": "In r²SCAN+rVV10, spin lowers the thinner slab by 8 meV for each period of step, so that method's values, which are without spin, aren't of its lowest state. The other methods weren't tried with spin.", "r²SCAN+rVV10": 192.8, "PBEsol": 184.0, "RPBE": 159.3, "LDA": 186.7}, {"member": "12.1 Å, on (5 4 -1)", "note": "In r²SCAN+rVV10, spin lowers the thinner slab by 21 meV for each period of step, so that method's values, which are without spin, aren't of its lowest state. The other methods weren't tried with spin.", "r²SCAN+rVV10": 189.3, "PBEsol": 180.8, "RPBE": 156.5, "LDA": 183.6}, {"member": "14.7 Å, on (6 5 -1)", "note": "In r²SCAN+rVV10, spin lowers the thinner slab by 7 meV for each period of step, so that method's values, which are without spin, aren't of its lowest state. The other methods weren't tried with spin.", "r²SCAN+rVV10": 191.3, "PBEsol": 181.7, "RPBE": 157.3, "LDA": 183.9}], "agreement": {"margin": 3.0, "all methods": {"on_each_member's_sign": {"agree": 4, "disagree": 0}, "on_each_pair's_order": {"agree": 3, "disagree": 0, "too_close_to_tell": 3}}, "PBEsol against r²SCAN+rVV10": {"on_each_member's_sign": {"agree": 4, "disagree": 0}, "on_each_pair's_order": {"agree": 4, "disagree": 0, "too_close_to_tell": 2}, "mean_difference": -9.03, "mean_absolute_difference_as_percent_of_the_mean_size": 4.7, "mean_absolute_difference_in_changes_between_members_as_percent_of_their_mean_size": 14.0}, "RPBE against r²SCAN+rVV10": {"on_each_member's_sign": {"agree": 4, "disagree": 0}, "on_each_pair's_order": {"agree": 3, "disagree": 0, "too_close_to_tell": 3}, "mean_difference": -33.7, "mean_absolute_difference_as_percent_of_the_mean_size": 17.5, "mean_absolute_difference_in_changes_between_members_as_percent_of_their_mean_size": 20.1}, "LDA against r²SCAN+rVV10": {"on_each_member's_sign": {"agree": 4, "disagree": 0}, "on_each_pair's_order": {"agree": 4, "disagree": 0, "too_close_to_tell": 2}, "mean_difference": -6.5, "mean_absolute_difference_as_percent_of_the_mean_size": 3.4, "mean_absolute_difference_in_changes_between_members_as_percent_of_their_mean_size": 22.0}}}, {"quantity": "the step's dipole, in debye for each period", "methods_and_checks": ["Single points in VASP on PBEsol's structures, each stretched to the method's own bulk lattice, at 0 K and with no reconstruction. The slabs are about 18 Å thick, with 0.3 eV of smearing. The method missed our check against 13 measured step energies: r²SCAN+rVV10 was within 20% on Cu, Ag, Pt and Pb, but far off on TiN(111) and Nb(110). Its dipoles were 28% and 76% under two measured ones."], "members": [{"member": "6.7 Å, on (3 2 -1)", "note": "In r²SCAN+rVV10, spin lowers the thinner slab by 8 meV for each period of step, so that method's values, which are without spin, aren't of its lowest state. The other methods weren't tried with spin.", "r²SCAN+rVV10": 0.385, "PBEsol": 0.33, "RPBE": 0.345, "LDA": 0.302}, {"member": "9.4 Å, on (4 3 -1)", "note": "In r²SCAN+rVV10, spin lowers the thinner slab by 8 meV for each period of step, so that method's values, which are without spin, aren't of its lowest state. The other methods weren't tried with spin.", "r²SCAN+rVV10": 0.402, "PBEsol": 0.345, "RPBE": 0.358, "LDA": 0.317}, {"member": "12.1 Å, on (5 4 -1)", "note": "In r²SCAN+rVV10, spin lowers the thinner slab by 21 meV for each period of step, so that method's values, which are without spin, aren't of its lowest state. The other methods weren't tried with spin.", "r²SCAN+rVV10": 0.407, "PBEsol": 0.348, "RPBE": 0.362, "LDA": 0.32}, {"member": "14.7 Å, on (6 5 -1)", "note": "In r²SCAN+rVV10, spin lowers the thinner slab by 7 meV for each period of step, so that method's values, which are without spin, aren't of its lowest state. The other methods weren't tried with spin.", "r²SCAN+rVV10": 0.406, "PBEsol": 0.345, "RPBE": 0.359, "LDA": 0.316}], "agreement": {"margin": 0.02, "all methods": {"on_each_member's_sign": {"agree": 4, "disagree": 0}, "on_each_pair's_order": {"agree": 0, "disagree": 0, "too_close_to_tell": 6}}, "PBEsol against r²SCAN+rVV10": {"on_each_member's_sign": {"agree": 4, "disagree": 0}, "on_each_pair's_order": {"agree": 0, "disagree": 0, "too_close_to_tell": 6}, "mean_difference": -0.058, "mean_absolute_difference_as_percent_of_the_mean_size": 14.5, "mean_absolute_difference_in_changes_between_members_as_percent_of_their_mean_size": null}, "RPBE against r²SCAN+rVV10": {"on_each_member's_sign": {"agree": 4, "disagree": 0}, "on_each_pair's_order": {"agree": 0, "disagree": 0, "too_close_to_tell": 6}, "mean_difference": -0.044, "mean_absolute_difference_as_percent_of_the_mean_size": 11.0, "mean_absolute_difference_in_changes_between_members_as_percent_of_their_mean_size": null}, "LDA against r²SCAN+rVV10": {"on_each_member's_sign": {"agree": 4, "disagree": 0}, "on_each_pair's_order": {"agree": 0, "disagree": 0, "too_close_to_tell": 6}, "mean_difference": -0.0863, "mean_absolute_difference_as_percent_of_the_mean_size": 21.6, "mean_absolute_difference_in_changes_between_members_as_percent_of_their_mean_size": null}}}]}